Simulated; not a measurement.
{"formula": "In3GaO6", "space_group": "R-3", "property": "point defect", "of": {"defect": "In on Ga's site", "site": ["Ga", "3b", 0, 0, 0.5]}, "method": {"name": "r²SCAN supercell at one k-point, searched from several starting structures in PBEsol, corrected for its size, and set against HSE06's band edges", "program": "VASP 6.6.1, with our DFT code for the band edges and the permittivity, and pydefect 0.10.1 for the correction", "known_error": "This sort of defect wasn't checked systematically, but donors' levels deeper than 0.1 eV were 0.4 eV from measured ones on average, and anion vacancies' 0.6 eV; formation energies were 0.5 eV off for Schottky and Frenkel pairs, nearly all in halides, and a like calculation of neutral oxygen vacancies was 0.8 eV off."}, "notes": ["O₂ is taken as no richer than at 1000 K and 1 bar, and all else is at 0 K.", "An electron that might trap itself beside it wasn't sought. Only the nearest neighbours are listed, so longer bonds may be left out. HSE06 often makes so wide a gap too narrow, by a few tenths of an eV or, in the widest, by over 2 eV, so levels may lie further from one edge or both than is given, and one just inside the true gap may be missed. The edges' error also passes into the formation energies of charged states, and of those with a shallow or localised carrier.", "The remaining notes are on the crystal's structure and ground state.", "The gap of an oxide of Zn, Cd, In or tetravalent Sn in r²SCAN is often half the real one."], "caution": "Some of these results are doubtful; see the notes after them.", "values": {"host_band_gap_eV": 3.0, "stable_charges": [0], "transition_levels": [], "formation_energy_with_fermi_level_at_valence_band_top_eV": {"0": 0.25}, "formation_energy_with_fermi_level_in_mid_gap_eV": 0.25, "growth_for_these_energies": {"favours_the_defect": "most", "chemical_potentials_from_elements_at_0_K_eV": {"In": 0.0, "Ga": -0.6}, "in_equilibrium_with": ["the phases into which the crystal would decompose, in its place", "solid In₂O₃ from the Materials Project"]}}, "structure": {"cell": {"a": 8.94, "c": 10.578}, "sites": [["In", "18f", 0.0426, 0.2667, 0.2067], ["Ga", "3a", 0, 0, 0], ["Ga", "3b", 0, 0, 0.5], ["O", "18f", 0.0241, 0.2036, 0.4026], ["O", "18f", 0.0268, 0.185, 0.883]], "relaxed_in": "r²SCAN", "starting_structure": "a calculated one from the Alexandria database"}, "ground_state": {"method": "r²SCAN", "program": "our DFT code", "energy_above_hull_meV_per_atom": 20, "magnetic_order": "none"}, "notes_on_the_results": {"notes": ["Charges from +2 to −2 were calculated, in a supercell of 80 atoms whose images lie 10.6 Å apart. There, at one mean-value k-point, away from Γ, VASP relaxed 15 defect structures with PBEsol, and then, with r²SCAN, the best at each charge that the defect held. A relaxation stops, often at its first step in the second functional, once it is predicted to gain under 4 meV more in the first or 8 meV in the second, and that gain is counted. One that runs out of steps may have up to 50 meV left. The size correction (after Kumagai and Oba) uses a static permittivity of 10.4 to 11.8 by axis. Of two sites it is on the one that is lowest at a charge of 0, by 0.51 eV in PBEsol. Its other charges were started only there, and on another site its levels may differ.", "Aligned by the mean electrostatic potential, HSE06's valence-band top lies 0.74 eV below r²SCAN's, and its conduction-band bottom 0.22 eV above r²SCAN's, whose gap is 2.03 eV with the supercell's settings. Unless it is said below, a deep level stays put while those edges move, so its depth changes by that edge's shift.", "At a charge of 0, it has 6 O at 2.14 Å, where Ga had 6 O at 2.01 Å. At a charge of +1 the defect has the localised hole. It is shared by two O, which close from 2.81 to 2.68 Å and hold 41% and 19% of its orbital.", "These energies put the crystal 20 meV per atom above its competing phases of other formulas, which is within the functional's error, so it is taken as level with them, which narrows the chemical potentials' range or fixes them.", "The following capture's numbers are only for information, and aren't settled, since the energy of one of its two charges isn't. At a charge of +1 the defect can capture an electron from the conduction-band bottom, which frees 2.61 eV. The atoms then move, by 1.9 amu^½ Å in mass-weighted distance, and give 0.65 eV to phonons, so the emission peaks at 1.96 eV. Of that relaxation, 0.26 eV is the correction for the cell's size, mostly for the ions' polarisation beyond it. The motion and its forces are only those within the cell. By the forces that set off that motion, the phonons' mean energy is 50 meV, and so the Huang–Rhys factor is 13. That makes the band 0.42 eV wide at half its height in the cold, and 0.49 eV at 300 K. The two states' parabolas cross 1.5 eV up, which is the classical barrier to capture without light. Any error in HSE06's gap passes into these energies.", "A hole traps itself beside it by 0.39 eV, and in the perfect crystal by 0.37 eV, so the defect hardly binds it, and the energy and levels at a charge of +1 aren't counted.", "These numbers aren't settled, and are only for information. With the Fermi level at the valence-band top, the formation energy came out at 1.07 eV at a charge of +2 and −0.14 eV at +1. A localised carrier's energy is from an orbital of the distorted cell without it, and moves with its band edge from r²SCAN to HSE06. Counted from the valence-band top, the runs put the level (+1/0) at 0.39 eV."]}, "run_times": {"this_property": ["Our DFT code, r²SCAN single point (20 atoms, 54 k-points): 14 s on 4 vCPUs (Intel Xeon).", "Our DFT code, HSE06 single point with band energies (20 atoms, 54 k-points, bands at 2 k-points): 84 s on 16 vCPUs (AMD EPYC).", "Our DFT code, r²SCAN single point with band energies (20 atoms, 81 k-points, bands at 4 k-points): 14 s on 4 vCPUs (AMD EPYC).", "Our DFT code, r²SCAN DFPT Γ-point phonons, permittivity and Born charges with their ground state (20 atoms, 54 k-points, further k-points of its own for the field's response): 79 s on 16 vCPUs (AMD EPYC).", "pydefect, finite-size charge corrections, 17 runs: 2 to 5 s each on 4 vCPUs (AMD EPYC), summing to 42 s.", "Its runs, timed or not, include those on the perfect crystal, and any on an element, but not those behind its hull of competing phases."]}}